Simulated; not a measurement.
{"defect": "N in place of Si", "passivant": "H", "place": "0.3 Å into the Si from interface 1, the (001) interface of Si₀.₇₅Ge₀.₂₅ under Si", "stack": "Si₀.₇₅Ge₀.₂₅ on Si(001)", "series": ["H beside N on the Si site of Si in a stack of Si₀.₇₅Ge₀.₂₅ on Si(001), by its depth at interface 1, the (001) interface of Si₀.₇₅Ge₀.₂₅ under Si"], "model": "The clean cell has 240 atoms and is 12.2 × 12.2 Å in the plane. It repeats 17 Å of Si₀.₇₅Ge₀.₂₅ and 16 Å of Si, with no vacuum. The cell is a coherent (001) superlattice of 17 Å of Si₀.₇₅Ge₀.₂₅ and 16 Å of Si, with Si's r²SCAN lattice constant in the plane (a = 5.444 Å). The Si₀.₇₅Ge₀.₂₅ is compressed by 0.9%. The alloy is quasi-random, with nearly its mean composition in each plane, and its band edges are those of a small cell that was chosen to match larger random ones'. It was built from the ideal lattices, and r²SCAN relaxed its atoms and, with the alloy ordered, its period.", "method": "Plane-wave PAW DFT in our DFT code, with waves that fade out about a cutoff of 510 eV and end at 561, the one k-point (¼, ¼, ¼) and 0.01 eV of Gaussian smearing. The meta-GGA r²SCAN and the screened hybrid HSE06 each relaxed all the atoms, at a fixed lattice. The learned potential PET-MAD, which knows no charge, relaxed 46 starts of the bare defect and 78 with the passivant, and proposed their forms. Rough neutral single points, and then the relaxed states' orbitals, suggested which charges could be stable with the Fermi level between about -0.3 and 1.1 eV on HSE06's scale below. No charge past ±4 was tried, nor past ±2 in a cell that differs from the clean one only by an O atom or an added H. r²SCAN relaxed the likeliest forms, and any that were built by rule, with the charge +1, 0 or −1 when bare and +2, +1, 0, −1 or −2 with the passivant. In each charge that the bare defect or the passivated one held, it also relaxed any new form among the lowest two that another learned potential found from those forms and 32 or more distortions. For the bare and the passivated defect that search had two rounds, whose starts and forms are counted together, repeats included. The second had more and other distortions, and handed up to twice as many forms to r²SCAN. HSE06 relaxed the lowest of them, and further starts. Each charge's lowest state was then solved again with a free spin and a search for lower electronic states. A charge counts only if it stays at the defect, and its periodic images are removed by this study's own solution of Komsa and Pasquarello's model for layered dielectrics. The single points are only of the charges that HSE06 holds. So small a cell can't show a shallow level. A layer's band edges are calculated apart, in the same functional on a k-mesh, and lined up by the potential at its inner atoms. They are the bulk material's, and lack a thin layer's confinement, though a monolayer's are those of the lone sheet. A crystal's have r²SCAN's shift from spin–orbit coupling, which nothing else has, and a glass's lie in the tails of its bands. No energy has vibrations or temperature.", "known_errors": "Against 10 measured activation energies of H₂'s reaction with dangling bonds and of the H's loss, with zero-point terms, HSE06 was 0.35 eV off on average (16% of their size). That missed our marks, but beat predicting no change between like cases. The others' mean misses were: HISS 0.36 eV (17%), r²SCAN 0.39 eV (18%). At the Si and Ge of a channel, its barriers counted from H₂ in the gas were on average 0.33 eV too low (21%), and its energies to free an H atom 0.48 eV too high (18%). Some of the measured barriers count from H₂ dissolved in the oxide, which could move that first error by 0.1 eV (6%) either way. Those are all in Si, SiGe, SiC or SiO₂, and no other material's, passivant's or step's energy was checked. r²SCAN's anharmonic X–H stretches were on average 2.6% from 12 measured ones, some of them on free surfaces. That failed our check, as it did no better between like cases than predicting no change. Against 10 measured levels of dangling bonds at Si and SiC under SiO₂, HSE06 was 0.58 eV off on average (28% of the gap). That failed our check, as it did no better between like cases than predicting no change. On Si its +1/0 levels were on average 0.31 eV too low (28%), and its 0/−1 levels 0.13 eV too high (12%). On SiC those of a C adatom over a second-layer C, which may not be the measured centre, were 2.01 eV too high (62%). Against 46 measured levels of main-group defects in bulk crystals, placed in the middle of such stacks' channels, HSE06 gave a value for 43, and was 0.13 eV off on average (7% of the gap). That missed our marks, but beat predicting no change between like cases. Against 24 measured levels of transition metals placed likewise, HSE06 was 0.18 eV off on average (13% of the gap). That passed our check. Against 7 measured valence offsets of heterojunctions, HSE06 was 0.12 eV off on average (23% of their size). That missed our marks, but beat predicting no change between like cases. HSE06's isotropic hyperfine couplings were a median of 22% from 9 measured ones. That missed our marks, but beat predicting no change between like cases. This stack's HSE06 barrier for holes from Si₀.₇₅Ge₀.₂₅ into Si, as a mean over its interfaces, is 0.04 eV (21%) over the median of 4 laboratories' measurements. A 4×4 k-mesh moved r²SCAN's formation energies of seven defects by up to 0.03 eV (about 1%) in a stack on Si that is 12 Å wide, and a Si vacancy's by 0.18 eV (about 5%) in one of 11 Å. The search for forms had one round unless the method says two, and it can miss a lower one, above all in a glass. After one round, a harder search put some charge over 0.1 eV lower in r²SCAN in 18 of 70 random defects, by 0.55 eV on average (19% of those formation energies) and up to 1.3. After two, a third round did so in 8 of 50 others, by 0.47 eV on average (23% of those formation energies) and up to 1.0. A state with fewer than two unpaired electrons had our DFT code's light search for lower electronic states, and its standard one lowered none of 180 such states. In 139 defects, VASP's r²SCAN levels on the same structures differed by 0.02 eV on average (0.8% of the first layer's HSE06 gap). In 73 cases drawn at random, a wider search from another seed found a passivated form over 0.1 eV lower in r²SCAN for 21, by up to 3.44 eV (74% of its binding energy). In 69 cases, VASP's r²SCAN binding energy on the same structures differed by 0.03 eV on average (0.5%).", "notes": ["The lone interstitial: In HSE06's charge +1 it brings the new bonds Si188–H241 and Si199–H241. In HSE06's charge −1 it brings the new bond Si199–H241.", "With the passivant: None of the other charges that were tried gave HSE06 a deep level in that range. This cell can't show a shallow level."], "conventions": "Edges, levels and orbitals count from each functional's own valence edge of Si₀.₇₅Ge₀.₂₅, where that layer comes nearest to the bare defect, though a lone interstitial inside that layer counts from the edge at its own place. A built-in field makes that edge vary with depth, which moves any energy that changes the charge. A binding energy is what it takes to remove the passivant, and a reaction energy is negative where passivation gives energy off. An energy at an edge or at mid-gap has the Fermi level there in Si₀.₇₅Ge₀.₂₅, and each defect in its lowest held charge. Atoms keep their numbers in the clean stack, added ones follow those, and z runs across the layers. Each near atom is at its periodic image nearest the defect, so a bond may cross the cell's edge. An IAO charge is an atom's charge in our DFT code's intrinsic atomic orbitals.", "band_edges_eV": {"HSE06": {"Si₀.₇₅Ge₀.₂₅": {"valence": 0.0, "conduction": 0.91}, "Si": {"valence": -0.26, "conduction": 0.86}}, "HISS": {"Si₀.₇₅Ge₀.₂₅": {"valence": 0.0, "conduction": 1.17}, "Si": {"valence": -0.28, "conduction": 1.12}}, "TASK": {"Si₀.₇₅Ge₀.₂₅": {"valence": 0.0, "conduction": 0.83}, "Si": {"valence": -0.25, "conduction": 0.75}}, "r²SCAN": {"Si₀.₇₅Ge₀.₂₅": {"valence": 0.0, "conduction": 0.57}, "Si": {"valence": -0.24, "conduction": 0.52}}, "G₀W₀ from HSE06, in the bulk crystal, on HSE06's scale, with no like correction to the defect's levels": {"known_error": "G₀W₀'s edges aren't shown to be better than the hybrids'. It has no vertex terms or vibrations, its gap of Si is 1.41 eV, or 26% over the 1.12 measured at room temperature, and a start from r²SCAN made seven crystals' gaps 6 to 15% narrower.", "Si₀.₇₅Ge₀.₂₅": {"valence": -0.55, "conduction": 0.62}, "Si": {"valence": -0.81, "conduction": 0.6}}}, "binding_energy_eV": {"against a free H atom": {"with both in charge 0": {"HSE06": 2.95, "HISS": 3.02, "r²SCAN": 2.95}, "at the valence edge": {"HSE06": 2.82, "HISS": 2.87, "r²SCAN": 2.95}, "at mid-gap": {"HSE06": 2.95, "HISS": 3.02, "r²SCAN": 2.95}, "at the conduction edge": {"HSE06": 2.65, "HISS": 2.76, "r²SCAN": 2.78}}, "against interstitial H, as found at one place 6.8 Å into the Si": {"at the valence edge, where HSE06 gives that the charge +1": {"HSE06": 1.68, "r²SCAN": 1.94}, "at mid-gap, where HSE06 gives that the charge +1": {"HSE06": 2.27, "r²SCAN": 2.22}, "at the conduction edge, where HSE06 gives that the charge −1": {"HSE06": 1.64, "r²SCAN": 1.8}}}, "reaction_energy_at_mid-gap_eV": {"exchanging atoms with H₂ molecules": {"HSE06": -0.68, "HISS": -0.76, "r²SCAN": -0.62}}, "effect on the gap of Si₀.₇₅Ge₀.₂₅": {"bare, it has a deep level in the gap; with the passivant, it is neutral across the gap": ["HSE06", "HISS", "r²SCAN"]}, "lowest_held_charges_as_the_Fermi_level_rises_through_that_gap": {"bare": {"HSE06": ["+1", "0", "−1"], "HISS": ["+1", "0", "−1"], "TASK": ["0", "−1"], "r²SCAN": ["0", "−1"]}, "passivated": {"HSE06": ["0"], "HISS": ["0"], "r²SCAN": ["0"]}}, "charge_transition_levels_eV": {"bare": {"+1/0": {"HSE06": 0.13, "HISS": 0.15, "TASK": -0.14, "r²SCAN": -0.14}, "0/−1": {"HSE06": 0.61, "HISS": 0.91, "TASK": 0.52, "r²SCAN": 0.4}}, "passivated": "No deep level was found."}, "agreement_of_the_functionals": {"spread_of_the_binding_energy_at_mid-gap": "0.07 eV, or 2% of HSE06's binding energy", "all_give_the_reaction_with_the_elements_one_sign": true, "all_give_one_effect_on_the_gap": true}, "bare_at_mid-gap_in_HSE06": [{"charge": "0", "net_spin_moment_mu_B": 1, "atoms": [{"atom": "N241", "bonds_angstrom": {"Si115": 1.831, "Si131": 1.835, "Si116": 1.838}, "bond_angles_degrees": [117.9, 118.4, 119.3], "iao_charge": -0.96}, {"atom": "Si140", "bonds_angstrom": {"Si150": 2.318, "Si130": 2.319, "Si145": 2.327}, "bond_angles_degrees": [111.2, 112.9, 113.2], "iao_charge": -0.04, "iao_charge_in_the_clean_stack": 0.0}], "new_bonds_angstrom": {"Si115–N241": 1.83, "Si116–N241": 1.84, "Si131–N241": 1.83}, "largest_move_of_a_host_atom_angstrom": {"within 5 Å": 0.42, "beyond": 0.14}, "hirshfeld_spins": {"Si140": 0.48}, "hyperfine_couplings_MHz": [{"atom": "Si140", "isotope": "Si-29", "isotropic": -248.4, "principal_values": [-377.4, -183.9, -183.8]}, {"atom": "Si152", "isotope": "Si-29", "isotropic": -30.9, "principal_values": [-39.6, -27.2, -26.0]}, {"atom": "N241", "isotope": "N-14", "isotropic": 27.5, "principal_values": [24.9, 24.9, 32.6]}, {"atom": "Si130", "isotope": "Si-29", "isotropic": 8.6, "principal_values": [5.6, 9.2, 10.9]}], "included_correction_for_periodic_images_eV": 0.0}], "passivated_in_HSE06": [{"charge": "0", "net_spin_moment_mu_B": 0, "atoms": [{"atom": "N241", "bonds_angstrom": {"Si115": 1.823, "Si131": 1.828, "Si116": 1.831}, "bond_angles_degrees": [119.0, 119.7, 120.6], "iao_charge": -0.96}, {"atom": "H242", "bonds_angstrom": {"Si140": 1.472}, "iao_charge": -0.07}], "new_bonds_angstrom": {"Si115–N241": 1.82, "Si116–N241": 1.83, "Si131–N241": 1.83, "Si140–H242": 1.47}, "largest_move_of_a_host_atom_angstrom": {"within 5 Å": 0.42, "beyond": 0.15}, "included_correction_for_periodic_images_eV": 0.0, "near_atoms_angstrom": {"N241": [-0.28, 0.79, -0.58], "H242": [0.28, -0.79, 0.58], "Si116": [1.36, 0.84, -1.39], "Si131": [-0.63, 1.84, 0.87], "Si115": [-1.65, -0.11, -1.38], "Si140": [0.65, -1.92, 1.43], "Si126": [3.4, 1.3, -0.12], "Si141": [1.12, 2.45, 2.45], "Si110": [2.21, -1.02, -2.71], "Si148": [-2.4, 1.29, 2.45], "Ge105": [-1.23, -2.09, -2.76], "Si128": [-3.54, -0.98, -0.11], "Si145": [-1.26, -2.4, 2.67], "Si130": [1.26, -3.6, -0.05], "Si150": [2.45, -1.16, 2.69], "Si101": [1.11, 2.61, -2.9], "Si129": [-1.33, 3.84, -0.14], "Si108": [-2.52, 1.44, -2.9], "Ge111": [0.53, 4.46, -1.5]}}], "hydrogen's_vibrations_in_r²SCAN": {"charge": "0", "stretches_with_only_that_bond's_atoms_moving_per_cm": [{"bond": "Si140–H242", "length_angstrom": 1.471, "with_H": {"harmonic": 2270, "anharmonic_fundamental": 2177}, "with_D": {"harmonic": 1634, "anharmonic_fundamental": 1586}}], "harmonic_modes_of_its_H_with_all_other_atoms_held_per_cm": [567, 574, 2237], "their_zero_point_energy_eV": {"H": 0.209, "D": 0.148}}, "higher_forms_with_the_passivant": {"charge 0": {"r²SCAN": [{"eV_higher": 0.09, "net_spin_moment_mu_B": 0, "new_bonds_angstrom": {"Si115–N241": 1.83, "Si116–H242": 1.47, "Si131–N241": 1.83, "Si140–N241": 1.83}}, {"eV_higher": 0.61, "net_spin_moment_mu_B": 0, "new_bonds_angstrom": {"Si115–N241": 1.94, "Si116–N241": 1.96, "Si131–N241": 1.95, "N241–H242": 1.12}}, {"eV_higher": 0.67, "net_spin_moment_mu_B": 0, "new_bonds_angstrom": {"Si115–N241": 1.95, "Si131–N241": 1.95, "Si140–N241": 1.96, "N241–H242": 1.12}}, {"eV_higher": 1.19, "net_spin_moment_mu_B": 0, "new_bonds_angstrom": {"Si116–N241": 1.98, "Si131–N241": 1.97, "Si140–N241": 1.97, "N241–H242": 1.04}}]}}, "charges_tried_and_not_held_with_the_passivant": {"r²SCAN": {"−1": "an electron lay in the stack's own empty states, wholly or in part", "−2": "an electron lay in the stack's own empty states, wholly or in part"}}, "run_times": ["r²SCAN relaxation in our DFT code, 22 runs (240 to 241 atoms): 38 to 310 s each on 16 vCPUs (AMD EPYC, Intel Xeon).", "search of the defect's forms with the learned potential PET-MAD, 6 runs (240 to 241 atoms): 176 to 486 s each on 16 vCPUs (AMD EPYC, Intel Xeon).", "r²SCAN single point with a search for lower states in our DFT code, 4 runs (240 to 241 atoms): 111 to 173 s each on 16 vCPUs (AMD EPYC).", "r²SCAN rough single points on the proposed forms in our DFT code, 14 runs (240 to 241 atoms): 60 to 174 s each on 16 vCPUs (AMD EPYC, AMD EPYC 9755, Intel Xeon).", "r²SCAN relaxation in our DFT code, 47 runs (240 to 241 atoms): 10 to 23 s each on one H100.", "relaxations with a learned potential, and not DFT, 16 runs (240 to 241 atoms): 5 to 11 s each on one shared H100.", "r²SCAN single point with a search for lower states in our DFT code, 5 runs (240 to 241 atoms): 12 to 14 s each on one H100.", "HSE06 relaxation in our DFT code (240 atoms): 15 s on one H200.", "HSE06 single point with a search for lower states in our DFT code, 4 runs (240 to 241 atoms): 35 to 42 s each on one H200.", "HSE06 relaxation in our DFT code, 7 runs (240 to 241 atoms): 15 to 26 s each on one H100.", "HSE06 single point with a search for lower states in our DFT code, 4 runs (240 to 241 atoms): 39 to 43 s each on one H100.", "HISS single point with a search for lower states in our DFT code, 4 runs (240 to 241 atoms): 51 to 57 s each on one H100.", "HISS single point with a search for lower states in our DFT code (240 atoms): 59 s on one H200.", "TASK single point with a search for lower states in our DFT code, 3 runs (240 atoms): 13 to 14 s each on one H100.", "TASK single point with a search for lower states in our DFT code (240 atoms): 140 s on 16 vCPUs (AMD EPYC).", "r²SCAN displacements of hydrogen in our DFT code (241 atoms): 868 s on 16 vCPUs (AMD EPYC 9755).", "HSE06 relaxation in our DFT code, 2 runs (241 atoms): 200 to 261 s each on 16 vCPUs (AMD EPYC).", "HSE06 relaxation in our DFT code, 2 runs (241 atoms): 373 to 400 s each on 32 vCPUs (AMD EPYC)."]}